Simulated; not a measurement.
{"formula": "Sr3Zn2", "space_group": "Immm", "property": "Bader charges", "method": {"name": "r²SCAN, with Bader's analysis of the density", "program": "our DFT code", "known_error": "In our tests on over 100 crystals, our DFT code's and VASP's mean charges of an element differed by 0.01 e in the median, and by about 0.3 e at most, in perchlorates, where our DFT code's match a calculation with all the electrons."}, "notes": ["Sites are numbered by element in the order of the structure's list, and are given only where an element's atoms differ by 0.05 e or more.", "A Bader charge is not an oxidation state: in a salt it's usually smaller, and in an alloy it also counts how the atoms share the space.", "Our own script averages the atoms' charges, and gives any maximum of the density on a bond between two like atoms of a non-metal or metalloid to those atoms.", "Electrons between the atoms, as in an electride, count as an atom's unless the density has a maximum there."], "caution": "The crystal's structure or ground state is in some doubt; see the notes after the results.", "values": {"mean_charges_e": {"Sr": 1.12, "Zn": -1.68}, "charges_of_unlike_sites_e": {"Sr1": 0.98, "Sr2": 1.19}, "mean_basin_volumes_Å3": {"Sr": 28.5, "Zn": 49.4}}, "structure": {"cell": {"a": 4.565, "b": 7.255, "c": 11.125}, "sites": [["Sr", "2a", 0, 0, 0], ["Sr", "4j", 0.5, 0, 0.3071], ["Zn", "4h", 0, 0.175, 0.5]], "relaxed_in": "r²SCAN", "starting_structure": "a calculated one from the Alexandria database"}, "ground_state": {"method": "r²SCAN", "program": "our DFT code", "energy_above_hull_meV_per_atom": 48, "magnetic_order": "none"}, "notes_on_the_results": {"notes": ["The remaining notes are on the crystal's structure and ground state.", "Another structure of this formula, one built by analogy with a form of Sr₃Hg₂, in space group P4/mbm, lies 22 meV per atom below the crystal."]}, "run_times": {"this_property": ["Our DFT code, r²SCAN single point with Bader charges (5 atoms, 540 k-points): 28 s on 4 vCPUs (Intel Xeon)."]}}